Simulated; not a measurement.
{"material": "amorphous Nd₀.₇Ca₀.₃O₁.₃₅ on GaN", "family": "amorphous insulators on GaN and silicon carbide", "design": {"channel": "GaN", "host": "Nd", "guest": "Ca", "share": 0.3, "nitrogen": 0}, "what": "one cell of amorphous Nd₀.₇Ca₀.₃O₁.₃₅", "formula": "Ca12Nd28O54", "method": "Quenched from the melt with the learned potential PET-MAD, which also gave the vibrations, and relaxed with its cell in r²SCAN (our DFT code). The gap with vibrations is from one snapshot, so its difference from the gap at rest is noisy. A gap is at Γ. It passes over one filled level for every 20 anions, and up to as many empty ones that are spread over fewer than ten atoms. The optical permittivity is from r²SCAN in VASP.", "check_against_measurements": {"summary": "Barriers for holes were compared with 18 photoemission values from three groups, mostly of simple oxides on GaN. A change of insulator within one group's values was 0.63 eV off, against 1.03 eV for predicting no change, but among the metal oxides alone it was hardly better than predicting no change. Barriers for electrons failed the same check (1.6 eV off, no better than no change), and oxynitrides, the interface's own dipole and the other properties are unchecked.", "properties": {"barrier for holes": {"bar": "missed, with an error in a change of 0.63 eV, where 0.5 was allowed and predicting no change gives 1.03", "least_change_taken_as_resolved": "0.65 eV"}}, "failed": {"barrier for electrons": "an error in a change of 1.63 eV, against a bar of 0.50 and 1.60 for predicting no change"}}, "known_limit": "Against 12 measured cases on GaN and SiC, ten of this method's conduction edges were within about 0.8 eV, as often high as low. MgO's was about 3 eV too low, and that of an oxide of Al and Ti 1.5 eV too high. So a change in the barrier for electrons between insulators was no better than predicting none. Where our DFT code holds a lanthanide's 4f shell in the core, it uses pslibrary's PAW files with an added f projector. That projector was set by agreement with VASP, so a repeat in VASP isn't wholly independent.", "caveats": ["The learned potential treated Nd as La. DFT has Nd with its 4f shell in the core, so the edges leave out any 4f levels.", "By our own rule, a cell is partly crystallised if its cations' strongest Bragg peak is over half a perfect crystal's. Glassy ones have 0.15 to 0.4 of it, and some lie between.", "The hybrid's gaps of these glasses can miss those of real films by about 2 eV either way. Silica's is 9.9 eV against a measured 8.9 (Afanas'ev and Stesmans, 2000), and MgO's barriers on GaN are 2.3 eV for holes and 0.1 for electrons, against a measured 1.2 and 2.8 (Supardan and colleagues, 2019)."], "quench_ps": 14.1, "partly_crystallised": false, "density_g_cm3": 5.666, "optical_permittivity_zz": 3.905, "gap_ev": {"r2scan": 3.637, "hse06": 4.588, "dielectric_dependent_pbe0": 5.369, "dielectric_dependent_pbe0_with_vibrations": 5.105}, "cations": {"Ca": {"anions_around": 5.083, "median_bond_angstrom": 2.314}, "Nd": {"anions_around": 6.036, "median_bond_angstrom": 2.401}}, "largest_force_left_ev_angstrom": 0.026, "structure_from_learned_potential": {"lattice_angstrom": [[11.866, 0.0, 0.0], [0.0, 11.866, 0.0], [0.0, 0.0, 11.866]], "sites_fractional": [["Ca", 0.0264, 0.3046, 0.8596], ["O", 0.5449, 0.9796, 0.6644], ["Nd", 0.6534, 0.6866, 0.2424], ["Ca", 0.1286, 0.0183, 0.4331], ["O", 0.7342, 0.3311, 0.9184], ["Ca", 0.252, 0.3025, 0.0194], ["Ca", 0.011, 0.1869, 0.1976], ["O", 0.5377, 0.6767, 0.0603], ["O", 0.0745, 0.9078, 0.5767], ["Nd", 0.4946, 0.8609, 0.0089], ["O", 0.3153, 0.4785, 0.3226], ["O", 0.2659, 0.4872, 0.0089], ["O", 0.4909, 0.3494, 0.4743], ["Nd", 0.1182, 0.6178, 0.9928], ["O", 0.9763, 0.2239, 0.6912], ["Nd", 0.3277, 0.068, 0.1671], ["O", 0.7936, 0.765, 0.6464], ["Ca", 0.9292, 0.6256, 0.2757], ["O", 0.4875, 0.9471, 0.1872], ["O", 0.195, 0.2506, 0.1978], ["O", 0.0607, 0.8055, 0.0464], ["Nd", 0.902, 0.653, 0.7713], ["O", 0.7646, 0.5286, 0.2078], ["Nd", 0.6338, 0.3709, 0.3068], ["Nd", 0.4493, 0.7711, 0.6896], ["Nd", 0.6219, 0.0718, 0.2453], ["O", 0.322, 0.7562, 0.5349], ["Nd", 0.7204, 0.5986, 0.5424], ["O", 0.9642, 0.1045, 0.3677], ["O", 0.2079, 0.6463, 0.1633], ["O", 0.7559, 0.8435, 0.164], ["Nd", 0.3287, 0.2905, 0.3715], ["O", 0.8099, 0.657, 0.9513], ["O", 0.0166, 0.6406, 0.602], ["Nd", 0.3889, 0.571, 0.1516], ["O", 0.6791, 0.2441, 0.643], ["O", 0.0032, 0.5325, 0.1192], ["O", 0.6829, 0.2295, 0.1385], ["Nd", 0.0407, 0.4575, 0.5434], ["Nd", 0.2192, 0.2236, 0.6699], ["O", 0.5609, 0.7382, 0.5306], ["Nd", 0.6196, 0.5953, 0.8872], ["Ca", 0.1665, 0.8209, 0.204], ["O", 0.2069, 0.3217, 0.8416], ["O", 0.6095, 0.5439, 0.3941], ["Ca", 0.943, 0.7889, 0.512], ["O", 0.2372, 0.6853, 0.8138], ["O", 0.4526, 0.5645, 0.6698], ["Nd", 0.4192, 0.8632, 0.3869], ["O", 0.3818, 0.8947, 0.84], ["O", 0.5932, 0.7781, 0.8361], ["O", 0.9041, 0.0345, 0.1277], ["Nd", 0.8492, 0.4594, 0.0361], ["O", 0.0108, 0.8199, 0.3221], ["O", 0.421, 0.2156, 0.6859], ["O", 0.7907, 0.7421, 0.396], ["O", 0.8558, 0.0028, 0.8737], ["Nd", 0.8463, 0.1966, 0.5186], ["O", 0.604, 0.0282, 0.921], ["Nd", 0.5511, 0.1478, 0.5351], ["O", 0.6951, 0.1962, 0.3937], ["O", 0.2201, 0.1747, 0.4836], ["O", 0.4524, 0.6983, 0.2996], ["O", 0.2274, 0.4206, 0.6178], ["Nd", 0.5477, 0.306, 0.0066], ["Nd", 0.3057, 0.4941, 0.7926], ["O", 0.2912, 0.9065, 0.0609], ["Ca", 0.1468, 0.4705, 0.2309], ["Nd", 0.9902, 0.0076, 0.7193], ["O", 0.258, 0.9537, 0.3124], ["Ca", 0.1641, 0.7512, 0.6425], ["O", 0.8178, 0.0081, 0.5921], ["Ca", 0.8014, 0.3634, 0.7348], ["Ca", 0.5339, 0.3804, 0.676], ["Nd", 0.4337, 0.08, 0.8237], ["O", 0.4915, 0.4354, 0.868], ["Nd", 0.8734, 0.9386, 0.2939], ["O", 0.9598, 0.4779, 0.8526], ["O", 0.7131, 0.53, 0.7281], ["O", 0.5809, 0.9788, 0.4115], ["O", 0.176, 0.0531, 0.793], ["O", 0.0307, 0.5019, 0.3662], ["Nd", 0.4212, 0.5729, 0.4666], ["O", 0.4599, 0.1713, 0.2857], ["O", 0.0077, 0.8171, 0.8139], ["O", 0.5106, 0.4122, 0.1588], ["Nd", 0.8826, 0.8487, 0.0057], ["Nd", 0.7013, 0.9347, 0.7679], ["Ca", 0.6888, 0.8725, 0.5164], ["O", 0.393, 0.1757, 0.0007], ["Nd", 0.1931, 0.8831, 0.897], ["O", 0.8499, 0.4142, 0.5493], ["O", 0.9532, 0.2729, 0.0346], ["Nd", 0.8001, 0.1522, 0.9948]]}, "structure_after_r2scan": {"lattice_angstrom": [[12.343, 0.181, 0.263], [0.181, 10.746, -0.212], [0.263, -0.212, 11.908]], "sites_fractional": [["Ca", 0.0294, 0.2672, 0.8453], ["O", 0.5741, 0.9728, 0.6738], ["Nd", 0.6597, 0.6967, 0.2342], ["Ca", 0.0987, 0.0412, 0.432], ["O", 0.7183, 0.3651, 0.9322], ["Ca", 0.2551, 0.2718, 0.9802], ["Ca", 0.0081, 0.2147, 0.1736], ["O", 0.5381, 0.7038, 0.0746], ["O", 0.1007, 0.9317, 0.6005], ["Nd", 0.4605, 0.8982, 0.0118], ["O", 0.3664, 0.4461, 0.3198], ["O", 0.2949, 0.4722, 0.9876], ["O", 0.5066, 0.3706, 0.504], ["Nd", 0.1318, 0.5882, 0.0004], ["O", 0.9298, 0.1999, 0.7021], ["Nd", 0.3233, 0.1012, 0.1932], ["O", 0.8191, 0.8157, 0.6692], ["Ca", 0.9613, 0.6278, 0.2691], ["O", 0.4671, 0.9459, 0.1972], ["O", 0.1875, 0.2433, 0.1586], ["O", 0.0643, 0.7854, 0.0547], ["Nd", 0.9022, 0.6486, 0.76], ["O", 0.8252, 0.6428, 0.142], ["Nd", 0.5696, 0.3506, 0.2983], ["Nd", 0.4543, 0.7909, 0.6877], ["Nd", 0.6144, 0.0452, 0.2505], ["O", 0.3389, 0.7705, 0.5375], ["Nd", 0.7384, 0.5709, 0.5137], ["O", 0.963, 0.1507, 0.3479], ["O", 0.2129, 0.6336, 0.1744], ["O", 0.7345, 0.8889, 0.1934], ["Nd", 0.3279, 0.2976, 0.4705], ["O", 0.769, 0.7131, 0.9114], ["O", 0.0259, 0.6386, 0.6069], ["Nd", 0.397, 0.5855, 0.1609], ["O", 0.684, 0.241, 0.6383], ["O", 0.0256, 0.4785, 0.1261], ["O", 0.6494, 0.2123, 0.1431], ["Nd", 0.0626, 0.4347, 0.5415], ["Nd", 0.2104, 0.1032, 0.6797], ["O", 0.5842, 0.7036, 0.5479], ["Nd", 0.6208, 0.6004, 0.9066], ["Ca", 0.1654, 0.8327, 0.2016], ["O", 0.2091, 0.2871, 0.7975], ["O", 0.6585, 0.5212, 0.352], ["Ca", 0.9567, 0.7958, 0.5078], ["O", 0.2238, 0.6778, 0.8211], ["O", 0.4508, 0.5765, 0.7], ["Nd", 0.405, 0.8857, 0.3865], ["O", 0.3305, 0.9594, 0.7869], ["O", 0.5408, 0.7814, 0.8554], ["O", 0.9078, 0.036, 0.1243], ["Nd", 0.8674, 0.4684, 0.026], ["O", 0.0186, 0.8384, 0.3276], ["O", 0.3866, 0.1587, 0.6114], ["O", 0.8109, 0.726, 0.4096], ["O", 0.8326, 0.9858, 0.8926], ["Nd", 0.8417, 0.2093, 0.5047], ["O", 0.597, 0.0545, 0.9236], ["Nd", 0.5637, 0.1436, 0.5277], ["O", 0.6934, 0.1888, 0.3844], ["O", 0.1603, 0.2182, 0.5206], ["O", 0.4605, 0.6976, 0.3148], ["O", 0.2606, 0.4831, 0.5758], ["Nd", 0.5463, 0.2902, 0.999], ["Nd", 0.3101, 0.4768, 0.7776], ["O", 0.2773, 0.9172, 0.06], ["Ca", 0.1772, 0.4436, 0.2408], ["Nd", 0.9482, 0.985, 0.7255], ["O", 0.2449, 0.9763, 0.324], ["Ca", 0.1822, 0.7277, 0.636], ["O", 0.8631, 0.9926, 0.5092], ["Ca", 0.7972, 0.3478, 0.7464], ["Ca", 0.5659, 0.4115, 0.6791], ["Nd", 0.4596, 0.1124, 0.7957], ["O", 0.4693, 0.3317, 0.822], ["Nd", 0.8755, 0.9651, 0.3059], ["O", 0.9762, 0.4895, 0.8715], ["O", 0.7109, 0.5369, 0.7276], ["O", 0.5762, 0.955, 0.421], ["O", 0.0932, 0.0603, 0.8338], ["O", 0.0545, 0.492, 0.3721], ["Nd", 0.4312, 0.5803, 0.4783], ["O", 0.4447, 0.1728, 0.3367], ["O", 0.9966, 0.8051, 0.839], ["O", 0.5373, 0.4451, 0.1267], ["Nd", 0.887, 0.8347, 0.026], ["Nd", 0.6902, 0.8964, 0.8119], ["Ca", 0.6996, 0.8679, 0.5294], ["O", 0.3985, 0.1489, 0.0077], ["Nd", 0.1702, 0.8822, 0.9024], ["O", 0.8729, 0.4176, 0.5641], ["O", 0.9325, 0.2662, 0.0111], ["Nd", 0.7896, 0.145, 0.0129]]}, "run_times": ["r²SCAN and HSE06 on the channel's crystal in our DFT code (4 atoms): 11 s on 16 vCPUs (Intel Xeon).", "melt, quench and vibrations of the glass with PET-MAD, 6 runs (94 atoms): 1,432 to 1,549 s each on 4 vCPUs (AMD EPYC).", "r²SCAN relaxation of the glass in our DFT code, 6 runs (94 atoms): 232 to 906 s each on 16 vCPUs (AMD EPYC, Intel Xeon).", "levels of the glass in our DFT code, once with HSE06 and twice with dielectric-dependent PBE0, 6 runs (94 atoms): 239 to 654 s each on 16 vCPUs (AMD EPYC, Intel Xeon).", "melt and quench of the insulator on the channel with PET-MAD, 10 runs (278 atoms): 855 to 1,534 s each on 16 vCPUs (AMD EPYC, Intel Xeon).", "r²SCAN relaxation of the stack in our DFT code, 10 runs (368 atoms): 511 to 2,092 s each on 16 vCPUs (AMD EPYC, Intel Xeon)."]}